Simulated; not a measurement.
{"formula": "Ba3In4O9", "space_group": "R32", "property": "Bader charges", "method": {"name": "r²SCAN, with Bader's analysis of the density", "program": "our DFT code", "known_error": "In our tests on over 100 crystals, our DFT code's and VASP's mean charges of an element differed by 0.01 e in the median, and by about 0.3 e at most, in perchlorates, where our DFT code's match a calculation with all the electrons."}, "notes": ["Sites are numbered by element in the order of the structure's list, and are given only where an element's atoms differ by 0.05 e or more.", "A Bader charge is not an oxidation state: in a salt it's usually smaller, and in an alloy it also counts how the atoms share the space.", "Our own script averages the atoms' charges, and gives any maximum of the density on a bond between two like atoms of a non-metal or metalloid to those atoms.", "The remaining notes are on the crystal's structure and ground state.", "The gap of an oxide of Zn, Cd, In or tetravalent Sn in r²SCAN is often half the real one."], "values": {"mean_charges_e": {"Ba": 1.56, "In": 1.91, "O": -1.37}, "charges_of_unlike_sites_e": {"In1": 1.88, "In2": 1.93}, "mean_basin_volumes_Å3": {"Ba": 24.2, "In": 12.0, "O": 14.0}}, "structure": {"cell": {"a": 5.911, "c": 24.474}, "sites": [["Ba", "3a", 0, 0, 0], ["Ba", "6c", 0, 0, 0.4196], ["In", "6c", 0, 0, 0.1593], ["In", "6c", 0, 0, 0.2822], ["O", "9d", 0.4592, 0, 0], ["O", "18f", 0.0131, 0.5404, 0.4434]], "relaxed_in": "r²SCAN", "starting_structure": "a calculated one, made by putting other elements into a structure from the Materials Project or the Crystallography Open Database and relaxing it with the learned potential PET-OMat"}, "ground_state": {"method": "r²SCAN", "program": "our DFT code", "energy_above_hull_meV_per_atom": 18, "magnetic_order": "none"}, "run_times": {"this_property": ["Our DFT code, r²SCAN single point with Bader charges (16 atoms, 196 k-points): 36 s on 4 vCPUs (Intel Xeon)."]}}